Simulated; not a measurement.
{"formula": "Ba3Si3ON5Cl", "space_group": "Cc", "property": "relaxed structure and formation energy", "method": {"name": "r²SCAN", "program": "dft", "known_error": "On compounds other than oxides and halides in our tests, it missed measured formation enthalpies by 0.06 eV per atom and volumes by 1.6% on average. Its competing phases and elements may have used any of our builds. Put on one zero, their energies agreed within 0.13 meV per atom in nine of ten, but about one magnetic run in fifty ended in another state."}, "notes": ["A learned potential took the relaxation's first steps, and DFT finished it. No distortion of lower symmetry was looked for, except any that an order of spins or orbitals brings, so the crystal may be unstable against one.", "The hull is built from a list of measured and predicted phases of these elements, in the same method. Most of those were relaxed by a learned potential and then loosely by DFT, which in a few left the potential's cell as it was.", "A label such as Ba1 counts that element's sites, in the structure's order.", "Our list of phases has no other structure of this formula, so none was compared.", "The relaxed crystal is itself among the listed phases, one from the Materials Project.", "The gap in r²SCAN is typically 20 to 30% too narrow, by our tests."], "structure": {"cell": {"a": 9.458, "b": 16.748, "c": 5.482, "beta": 91.95}, "sites": [["Ba", "4a", 0, 0.0762, 0], ["Ba", "4a", 0.0546, 0.4011, 0.4822], ["Ba", "4a", 0.3195, 0.1884, 0.4921], ["Si", "4a", 0.1515, 0.2661, -0.0006], ["Si", "4a", 0.2581, 0.4385, 0.9899], ["Si", "4a", 0.4637, 0.2976, 0.9837], ["O", "4a", 0.0691, 0.2238, 0.7417], ["N", "4a", 0.0645, 0.2256, 0.2394], ["N", "4a", 0.1244, 0.3667, 0.9763], ["N", "4a", 0.2407, 0.4983, 0.2425], ["N", "4a", 0.3227, 0.2342, 0.9975], ["N", "4a", 0.4266, 0.3968, 0.9982], ["Cl", "4a", 0.2787, 0.0333, 0.7395]], "relaxed_in": "r²SCAN", "before_relaxation": {"source": "a calculated one from the Alexandria database", "space_group": "Cc", "cell": {"a": 9.548, "b": 16.919, "c": 5.522, "beta": 91.89}, "sites": [["Ba", "4a", 0, 0.0767, 0], ["Ba", "4a", 0.0542, 0.4017, 0.4837], ["Ba", "4a", 0.3177, 0.1883, 0.495], ["Si", "4a", 0.1506, 0.2666, 0.0018], ["Si", "4a", 0.258, 0.4385, 0.9911], ["Si", "4a", 0.4621, 0.2974, 0.9844], ["O", "4a", 0.0684, 0.2239, 0.7429], ["N", "4a", 0.063, 0.2258, 0.2404], ["N", "4a", 0.1238, 0.367, 0.9784], ["N", "4a", 0.2405, 0.4983, 0.244], ["N", "4a", 0.3213, 0.2344, 0.9997], ["N", "4a", 0.4258, 0.3966, 0.9988], ["Cl", "4a", 0.2787, 0.0335, 0.7424]]}}, "values": {"formation_energy_eV_per_atom": -1.777, "energy_above_hull_meV_per_atom": 35, "cohesive_energy_eV_per_atom": 5.48, "band_gap_eV": 2.01, "gap_is_direct": true, "least_direct_gap_eV": 2.01, "density_g_per_cm3": 4.73, "volume_Å3_per_atom": 16.69, "magnetic_order": "none", "dimensions_of_bonding": 3, "is_polar": true, "nearest_neighbours_Å": {"Si–N": 1.7, "Si–O": 1.74, "Ba–N": 2.76, "Ba–Cl": 2.96}, "neighbours": {"Ba1": "6 N at 2.85 to 3.12 Å, 1 O at 2.93 Å, 2 Cl at 3.12 and 3.44 Å and 6 Si at 3.25 to 3.59 Å", "Ba2": "6 N at 2.76 to 3.23 Å, 2 Cl at 3.09 and 3.74 Å, 1 O at 3.29 Å, 6 Si at 3.30 to 3.72 Å and 1 Ba at 3.74 Å", "Ba3": "5 N at 2.81 to 3.03 Å, 2 O at 2.84 and 3.14 Å, 2 Cl at 2.96 and 3.98 Å, 6 Si at 3.23 to 3.64 Å and 2 Ba at 3.74 and 3.93 Å [1 more N at 3.98 Å]", "Si1 and Si3": "3 N at 1.70 to 1.72 Å and 1 O at 1.74 Å [SiN₃O tetrahedron, angles 104 to 117°]", "Si2": "4 N (2 at 1.72, 1 at 1.74 and 1 at 1.75 Å) [SiN₄ tetrahedron, angles 105 to 113°]", "O": "2 Si at 1.74 Å (166° apart) and 4 Ba at 2.84 to 3.29 Å", "N1 and N3": "2 Si at 1.71 to 1.72 Å (169° apart) and 4 Ba at 2.76 to 3.23 Å", "N2, N4 and N5": "2 Si at 1.70 to 1.75 Å (123 to 126° apart) and 3 Ba at 2.82 to 3.16 Å", "Cl": "6 Ba at 2.96 to 3.98 Å"}, "shortest_distances_of_other_pairs_Å": {"Si–Si": 3.0}, "lowest_mixture_of_other_formulas": [{"formula": "BaSiN2", "space_group": "Cmce", "share_of_atoms": 0.41, "formation_energy_eV_per_atom": -1.372, "structure_is_from": "the Materials Project"}, {"formula": "Ba2Si5N8", "space_group": "Pmn2_1", "share_of_atoms": 0.337, "formation_energy_eV_per_atom": -1.373, "structure_is_from": "the Materials Project"}, {"formula": "Ba4OCl6", "space_group": "P6_3mc", "share_of_atoms": 0.141, "formation_energy_eV_per_atom": -2.983, "structure_is_from": "the Materials Project"}, {"formula": "Ba2SiO4", "space_group": "Pnma", "share_of_atoms": 0.112, "formation_energy_eV_per_atom": -3.263, "structure_is_from": "the Materials Project"}], "energy_above_that_mixture_meV_per_atom": 35}, "notes_on_the_results": {"notes": ["Through their 1 O, 6 N and 2 Cl, Ba1 and Ba2 each share faces with 2 Ba and 1 Si, edges with 6 Ba and 5 Si, and corners with 8 Ba and 1 Si. Through its 2 O, 5 N and 2 Cl, Ba3 shares faces with 2 Ba and 1 Si, edges with 6 Ba and 5 Si, and corners with 8 Ba and 1 Si. Through their 1 O and 3 N, Si1 and Si3 each share a face with 1 Ba, edges with 5 Ba, and corners with 1 Ba and 4 Si (Si–N/O–Si 123 to 169°). Through its 4 N, Si2 shares a face with 1 Ba, edges with 5 Ba, and corners with 1 Ba and 4 Si (Si–N–Si 125 to 169°).", "The formation energy is relative to bcc Ba, diamond Si, O₂ molecules, N₂ molecules and Cl₂ molecules.", "No moments survive from a start with parallel spins.", "The band gap is direct, at Γ."]}, "run_times": {"relaxation_and_ground_state": ["The learned potential PET-MAD, first guess at the structure, which DFT may not use (26 atoms): 12 s on 4 vCPUs (Intel Xeon).", "r²SCAN single point, 2 runs (26 atoms): 13 s (96 k-points) and 14 s (24 k-points, spin-polarised) on 16 vCPUs.", "r²SCAN relaxation (26 atoms, 24 k-points, 5 steps): 11 s on 16 vCPUs (Intel Xeon).", "r²SCAN single point with band energies (26 atoms, 24 k-points, bands at 70 k-points): 63 s on 16 vCPUs (Intel Xeon).", "r²SCAN single point with band energies (26 atoms, 24 k-points, bands at 5 k-points): 36 s on 4 vCPUs (Intel Xeon).", "Together these used 30 vCPU-minutes."]}}